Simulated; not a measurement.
{"formula": "BN", "space_group": "F-43m", "property": "a dopant's or impurity's charge states, levels and formation energy", "of": {"defect": "Al on B's site"}, "series": ["Guests on B's site in BN (F-43m)", "Al on B's site in different crystals"], "results": {"r²SCAN": {"method": {"name": "r²SCAN supercell at one k-point, searched from several starting structures in PBEsol, corrected for its size, and set against HSE06's band edges, with the energies of the states that are stable or nearly so from a larger supercell of 280 atoms", "program": "VASP 6.6.1 for the supercells and the alignment of the band edges, and our DFT code for the host's permittivities, gap in HSE06 and competing phases, with our own scripts for the search, the relaxations and the size correction", "known_error": "As it's run here, against 16 measured levels of s and p elements on a site (12 in Si or Ge), this method was 0.09 eV off on average, or 7% of the gap (34% at worst), where guessing mid-gap is 31% off. That passed our mark. It gave no value for 2 more. The tests of the method as it's run here weren't blind: the calculation, and our rules for which values count, were refined after results on those cases had been seen, though nothing was fitted to them. Formation energies were checked only for 8 interstitial 3d metals in Si, and were 0.43 eV (16%) from measured ones on average, and mostly too low.", "formation_energies": "They are VASP's, all lowered by 0.04 eV, which is our DFT code's difference from it on single points at a charge of 0, each with its own elements. That is because VASP's PAW files here are lighter."}, "values": {"host_band_gap_in_HSE06_eV": 5.79, "stable_charges": [0], "transition_levels": [], "formation_energy_with_fermi_level_at_valence_band_top_eV": {"0": 2.97}, "formation_energy_with_fermi_level_in_mid_gap_eV": 2.97, "growth_for_these_energies": {"favours_the_defect": "most", "chemical_potentials_from_elements_at_0_K_eV": {"Al": -0.63, "B": 0.0}, "in_equilibrium_with": ["solid AlN from the Materials Project"]}}, "bader_charges": {"method": "Bader's partition of r²SCAN's density in our DFT code, on VASP's structures and spins, in units of e. They are usually much smaller than formal charges.", "by_the_cell's_charge": {"0": {"guest": 2.51, "atom_that_it_replaces": 2.26, "nearest_neighbours": [{"element": "N", "count": 4, "mean_charge": -2.35, "in_the_perfect_crystal": -2.26}]}}}, "second_code": {"method": "Our DFT code repeated the stable states in r²SCAN as single points on VASP's structures and spins, with its own PAW files and its own energies of the elements. It then searched each for a lower electronic state, with the spin free and the atoms held. The structures, the band edges, any change in a larger supercell and any hydrogen-like estimate are taken from the first calculation, so those aren't checked.", "formation_energy_from_the_elements_in_mid_gap": {"VASP_eV": 2.38, "dft_eV": 2.34, "difference_as_percent": -1.7}, "search_by_charge": {"0": "It found no state more than 0.05 eV lower."}}}, "HSE06": {"method": {"name": "HSE06 supercell at one k-point, with the atoms relaxed from where r²SCAN left them after a search in PBEsol, and corrected for its size, with r²SCAN's changes of energy in a larger supercell of 280 atoms", "program": "Our DFT code, after the semilocal runs in VASP 6.6.1, with our own scripts for the search, the relaxations and the size correction", "known_error": "As it's run here, against 18 measured levels of s and p elements on a site (13 in Si or Ge), this method was 0.08 eV off on average, or 9% of the gap (36% at worst), and mostly too high, where guessing mid-gap is 32% off. That passed our mark. The tests of the method as it's run here weren't blind: the calculation, and our rules for which values count, were refined after results on those cases had been seen, though nothing was fitted to them."}, "values": {"host_band_gap_eV": 5.79, "stable_charges": [0], "transition_levels": []}}, "DD-RSH-CAM": {"method": {"name": "DD-RSH-CAM supercell at one k-point, with the atoms relaxed from where r²SCAN left them after a search in PBEsol, and corrected for its size, with r²SCAN's changes of energy in a larger supercell of 280 atoms", "program": "Our DFT code, after the semilocal runs in VASP 6.6.1, with our own scripts for the search, the relaxations and the size correction", "known_error": "As it's run here, against 16 measured levels of s and p elements on a site (13 in Si or Ge), this method was 0.10 eV off on average, or 10% of the gap (42% at worst), and mostly too high, where guessing mid-gap is 31% off. That passed our mark. It gave no value for 2 more. The tests of the method as it's run here weren't blind: the calculation, and our rules for which values count, were refined after results on those cases had been seen, though nothing was fitted to them."}, "values": {"host_band_gap_eV": 6.54, "stable_charges": [0], "transition_levels": []}}}, "agreement": "The functionals r²SCAN, HSE06 and DD-RSH-CAM agree that this defect stays neutral, with no donor or acceptor level. These results aren't independent: the hybrids start from r²SCAN's structures and spins, or from each other's, and try no other charge, and r²SCAN takes HSE06's band edges.", "formation_energy_from_the_elements_in_mid_gap": {"about": "The guest comes from its element at 0 K, and any atom that it replaces returns to its own, so no compound limits their chemical potentials. The Fermi level is in the middle of HSE06's gap, and each method has its own lowest charge there. The elements have r²SCAN's structures and magnetic orders in each method, but for weak moments and moves worth under 0.05 eV, and any change that r²SCAN found in a larger supercell is added in each. Unless it's noted otherwise, the r²SCAN and rev-vdW-DF2 values are VASP's, shifted by our DFT code's difference from it on single points in r²SCAN. The HSE06 value comes from the same code and supercells as its levels, with no dispersion forces. The rev-vdW-DF2 value comes from single points in VASP on r²SCAN's structures and spins, at each charge within 0.5 eV of the lowest in r²SCAN. HSE06's and rev-vdW-DF2's formation energies haven't been checked against measurements.", "r²SCAN": {"program": "VASP, shifted towards our DFT code", "charge": 0, "energy_eV": 2.34}, "HSE06": {"program": "our DFT code", "charge": 0, "energy_eV": 2.37, "by_charge_with_fermi_level_at_valence_band_top_eV": {"0": 2.37}}, "rev-vdW-DF2": {"program": "VASP, shifted towards our DFT code", "charge": 0, "energy_eV": 2.6}, "agreement": {"on_the_sign": "they agree", "spread_eV": 0.26, "spread_as_percent_of_the_mean_size": 11}}, "explaining_quantities": {"about": "These are for the first supercell, and the charges that came out stable, except those whose energy is only an estimate. Each functional relaxes from the last one's structure, and stops once it's predicted to gain under 8 meV more (16 in r²SCAN, after its first step), so distances may be a few hundredths of an Å off its own minimum, or still the last one's. One k-point can split bonds that should be equal, by as much as 6% for a soft centre in a narrow gap, and so a splitting of that size doesn't show a real distortion. A guest's move off its site may be false too. Orbitals are Kohn–Sham ones at the supercell's one k-point, which misses the band edges, and count from that functional's own valence-band top with no correction for the cell's charge, so they aren't transition levels. The nearest atoms needn't all be bonded.", "host_band_edges_on_r²SCAN's_structure_with_the_mean_potentials_aligned": {"r²SCAN": {"valence_band_top_eV": 0.0, "conduction_band_bottom_eV": 4.98}, "HSE06": {"valence_band_top_eV": -0.7, "conduction_band_bottom_eV": 5.09}}, "host_static_permittivity_in_r²SCAN_principal_values": [6.9, 6.9, 6.9], "r²SCAN": {"moments_and_shares": "within VASP's atomic spheres", "nearest_atoms_of_the_replaced_atom_Å": {"N": [1.56, 1.56, 1.56, 1.56]}, "by_charge": {"0": {"nearest_atoms_Å": {"N": [1.73, 1.73, 1.74, 1.74]}, "guest_off_its_site_Å": 0.0, "largest_move_of_a_host_atom_Å": 0.17, "the_cell's_moment_μB": 0, "highest_filled_orbital": {"eV": -0.12, "percent_on_the_guest": 0}, "lowest_empty_orbital": {"eV": 5.67, "percent_on_the_guest": 1}}}}, "HSE06": {"moments_and_shares": "Hirshfeld's and Voronoi's, in our DFT code", "nearest_atoms_of_the_replaced_atom_Å": {"N": [1.56, 1.56, 1.56, 1.56]}, "by_charge": {"0": {"nearest_atoms_Å": {"N": [1.75, 1.75, 1.75, 1.75]}, "guest_off_its_site_Å": 0.0, "largest_move_of_a_host_atom_Å": 0.19, "the_cell's_moment_μB": 0, "highest_filled_orbital": {"eV": -0.14, "percent_on_the_guest": 0}, "lowest_empty_orbital": {"eV": 6.5, "percent_on_the_guest": 2}}}}, "DD-RSH-CAM": {"moments_and_shares": "Hirshfeld's and Voronoi's, in our DFT code", "nearest_atoms_of_the_replaced_atom_Å": {"N": [1.56, 1.56, 1.56, 1.56]}, "by_charge": {"0": {"nearest_atoms_Å": {"N": [1.75, 1.75, 1.75, 1.75]}, "guest_off_its_site_Å": 0.0, "largest_move_of_a_host_atom_Å": 0.18, "the_cell's_moment_μB": 0, "highest_filled_orbital": {"eV": -0.16, "percent_on_the_guest": 0}, "lowest_empty_orbital": {"eV": 7.28, "percent_on_the_guest": 2}}}}}, "structure": {"host": {"relaxed_in": "r²SCAN", "relaxed_by": "our DFT code", "cell": {"a": 3.61}, "sites": [["B", "4a", 0, 0, 0], ["N", "4c", 0.25, 0.25, 0.25]], "starting_structure": "a measured one from the Crystallography Open Database"}, "defect_in_r²SCAN": {"supercell_vectors_Å": [[-7.219, 0.0, 7.219], [0.0, 7.219, 7.219], [-7.219, 7.219, 0.0]], "the_16_nearest_atoms_from_the_guest_by_charge_Å": {"0": [["N", 1.0, 1.0, 1.0], ["N", -1.0, -1.0, 1.0], ["N", 1.0, -1.0, -1.0], ["N", -1.0, 1.0, -1.0], ["B", -0.02, 1.83, -1.83], ["B", 0.02, 1.83, 1.83], ["B", 0.02, -1.83, -1.83], ["B", -1.83, 0.02, -1.83], ["B", 1.83, 1.83, 0.02], ["B", -0.02, -1.83, 1.83], ["B", -1.83, 1.83, -0.02], ["B", 1.83, -1.83, -0.02], ["B", 1.83, 0.02, 1.83], ["B", -1.83, -1.83, 0.02], ["B", 1.83, -0.02, -1.83], ["B", -1.83, -0.02, 1.83]]}}}, "notes": {"on all the methods": ["Charges from +2 to −2 were calculated, in a supercell of 128 atoms whose images lie 10.2 Å apart. There, at one mean-value k-point, away from Γ, VASP relaxed 18 defect structures with PBEsol, and then, with r²SCAN, the best at each charge that the defect held. A relaxation stops, often at its first step in the second functional, once it is predicted to gain under 4 meV more in the first or 8 meV in the second (16 after its first step), and that gain is counted. One that runs out of steps may have up to 50 meV left. The size correction (after Kumagai and Oba) uses a static permittivity of 6.9. Of the structures in PBEsol, 4 began from random distortions, at a charge of 0. Where PBEsol left other forms near the best there, the lowest few were relaxed in r²SCAN too. That stage found no clearly lower state that is counted.", "An electron that might trap itself beside it wasn't sought.", "Only the nearest neighbours are listed, so longer bonds may be left out.", "Every value leaves out spin–orbit coupling, which in r²SCAN hardly changes the host's gap.", "The host was relaxed with its symmetry kept. On a coarser k-mesh that both codes took, VASP's gap with the supercell's PAW files differs from our DFT code's in HSE06 by −0.008 eV (−0.1%), and in DD-RSH-CAM by −0.005 eV (−0.1%).", "DD-RSH-CAM's share of exact exchange comes from the electronic permittivity in r²SCAN, and wasn't made self-consistent. Fitted to the screening in the random-phase approximation on r²SCAN's bands, its inverse range is 1.65 Å⁻¹.", "The search can still miss a lower structure. In 91 settled defects of a random sample, twelve further random starting structures at each charge that they held lowered the least energy at some Fermi level by over 0.1 eV in 11, in r²SCAN's first supercell. The median of those falls was 0.4 eV (17% of the gap), and the largest 1.9 eV. Counting unstable charges too, 27 of 424 states fell by over 0.1 eV. This record's values include no such further random structures.", "To scale any error here, 0.1 eV is 1.7% of this crystal's gap in HSE06. The tests and other runs of ours that the methods' notes cite mostly used earlier builds of the programs."], "on r²SCAN": ["Aligned by the mean electrostatic potential, HSE06's valence-band top lies 0.70 eV below r²SCAN's, and its conduction-band bottom 0.11 eV above r²SCAN's, whose gap is 4.98 eV with the supercell's settings. Unless it is said below, a deep level stays put while those edges move, so its depth changes by that edge's shift.", "With r²SCAN, VASP also relaxed the states that are stable or nearly so in a larger supercell, of 280 atoms whose images lie 13.0 Å apart, and corrected them likewise. That changed their energies by −0.10 eV at 0. The results include those changes, while the structures are the first cell's. Any other charge takes the change of the nearest one that was repeated. Counting from the valence-band top, the first cell alone gave no level in the gap. A still larger cell might move the formation energy by up to as much again, either way.", "The defect is neutral at every Fermi level, with no level in the gap.", "At a charge of 0, it has 4 N at 1.73 Å, where B had 4 N at 1.56 Å.", "N₂ is taken as no richer than at 1000 K and 1 bar, and all else is at 0 K.", "HSE06 often makes so wide a gap too narrow, by a few tenths of an eV or, in the widest, by over 2 eV, so levels may lie further from one edge or both than is given, and one just inside the true gap may be missed. The edges' error also passes into the formation energies of charged states, and of those with a shallow or localised carrier.", "The chemical potentials rest on energies at 0 K in r²SCAN, by our DFT code, of the elements, the host and any competing phases, each relaxed within its symmetry and searched for lower magnetic states in small cells. Those phases were picked from lists of known and predicted crystals by earlier calculations and learned potentials' estimates, so one may have been missed. Unmeasured cells that seem to be only the host with a little of the guest weren't counted.", "The formation energy depends only on the difference between the two chemical potentials, and other pairs may give the same."], "on HSE06": ["Our DFT code then relaxed the perfect cell and one of the defect's structures in HSE06, on the same lattice. The perfect cell's atoms hardly moved. The valence-band top is the perfect cell's highest level, moved by HSE06's step from its k-point to the true top, and the gap of 5.8 eV is HSE06's by our DFT code.", "At each structure's end our DFT code searched for a lower electronic state, with the net spin free. The atoms were held in that search, so it can miss a state that is lower only once they have moved. For the states that count it found none more than 0.03 eV lower.", "With r²SCAN, VASP also relaxed the states that are stable or nearly so in a larger supercell, of 280 atoms whose images lie 13.0 Å apart, and corrected them likewise. That changed their energies by −0.10 eV at 0. HSE06 wasn't run in that cell, and its energies at those charges are given the same changes. Any other charge takes the change of the nearest one that was repeated.", "The defect is neutral at every Fermi level, with no level found in the gap. No positive state was found to be stable in the gap. No negative state was found to be stable in the gap.", "Counting from the valence-band top, the study from r²SCAN's energies, in the same gap, has no level in the gap.", "At a charge of 0, it has 4 N at 1.75 Å, where B had 4 N at 1.56 Å.", "The defect's own relaxation in HSE06 gained 0.02 eV at 0.", "HSE06 often makes so wide a gap too narrow, by a few tenths of an eV or, in the widest, by over 2 eV, so levels may lie further from one edge or both than is given, and one just inside the true gap may be missed."], "on DD-RSH-CAM": ["Our DFT code then relaxed the perfect cell and one of the defect's structures in DD-RSH-CAM, on the same lattice. The perfect cell's atoms hardly moved. The valence-band top is the perfect cell's highest level, moved by DD-RSH-CAM's step from its k-point to the true top, and the gap of 6.5 eV is DD-RSH-CAM's by our DFT code. DD-RSH-CAM's share of exact exchange falls from 100% at short range to 22% at long range, which is the inverse of the crystal's electronic permittivity, and is half way between at 0.3 Å.", "At each structure's end our DFT code searched for a lower electronic state, with the net spin free. The atoms were held in that search, so it can miss a state that is lower only once they have moved. For the states that count it found none more than 0.03 eV lower.", "With r²SCAN, VASP also relaxed the states that are stable or nearly so in a larger supercell, of 280 atoms whose images lie 13.0 Å apart, and corrected them likewise. That changed their energies by −0.10 eV at 0. DD-RSH-CAM wasn't run in that cell, and its energies at those charges are given the same changes. Any other charge takes the change of the nearest one that was repeated.", "The defect is neutral at every Fermi level, with no level found in the gap. No positive state was found to be stable in the gap. No negative state was found to be stable in the gap.", "Counting from the valence-band top, the study from r²SCAN's energies, in HSE06's gap of 5.8 eV, has no level in the gap.", "At a charge of 0, it has 4 N at 1.75 Å, where B had 4 N at 1.56 Å.", "The defect's own relaxation in DD-RSH-CAM gained 0.02 eV at 0."]}, "run_times": ["HSE06 single point, with a search for lower states, in our DFT code (128 atoms): 197 s on 8 vCPUs (AMD EPYC).", "HSE06 relaxation, with a search for lower states, in our DFT code, 2 runs (128 atoms): 89 to 872 s each on 8 vCPUs (AMD EPYC, Intel Xeon).", "HSE06 band edges of the host in our DFT code (2 atoms): 5 s on 16 vCPUs (AMD EPYC).", "DD-RSH-CAM single point, with a search for lower states, in our DFT code (128 atoms): 286 s on 8 vCPUs (Intel Xeon).", "DD-RSH-CAM relaxation, with a search for lower states, in our DFT code, 2 runs (128 atoms): 183 to 716 s each on 8 vCPUs (AMD EPYC, Intel Xeon).", "DD-RSH-CAM band edges of the host in our DFT code (2 atoms): 8 s on 16 vCPUs (AMD EPYC).", "HSE06 single point of a reference in our DFT code, 2 runs (1 to 12 atoms): 12 to 19 s each on 8 vCPUs (AMD EPYC).", "r²SCAN single point, with a search for lower states, in our DFT code, 2 runs (128 atoms): 90 to 142 s each on 8 vCPUs (Intel Xeon).", "r²SCAN single point of a reference in our DFT code, 2 runs (1 to 12 atoms): 3 s each on 8 vCPUs (AMD EPYC)."]}